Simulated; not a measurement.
{"property": "adsorption energy", "adsorbate": "Ta(NMe2)5", "adsorbate_name": "pentakis(dimethylamido)tantalum", "adsorbate_formula": "C10H30N5Ta", "surface": "bare Cu₂O(111)", "series": ["Adsorption of compounds of Ta on bare Cu₂O(111), changing the ligands", "Adsorption of Ta(NMe2)5 on bare oxides, changing the oxide"], "definition": "The energy of the slab with one adsorbate, less those of the relaxed clean slab and the free adsorbate, so that a negative one means binding. It has no zero-point, thermal or spin–orbit term.", "method": "Plane-wave PAW DFT, with a dipole correction and Gaussian smearing of 0.01 eV, extrapolated to none. r²SCAN+rVV10 relaxed the slabs at a cutoff of 570 eV with the Γ point. rev-vdW-DF2, RPBE-D3, HSE06-D3 and ωB97M-V are self-consistent single points on those structures, at 510 eV (570 for ωB97M-V). D3 is the dftd3 library's, with zero damping for RPBE and Becke–Johnson damping for HSE06. The free adsorbate is in a box, at Γ, relaxed from a conformer that the learned potential OrbMol chose. The DFT code's cutoffs are the middle of a smooth edge, and its single points have its search for lower electronic states. The slab's runs have no spin, and that with the adsorbate was tested for a magnetic state.", "slab": "The slab was cut from the bulk crystal, with 4 trilayers, of which the lowest 2 are held. Its back is bare and relaxed. Its cell has 32 O and 64 Cu, and one adsorbate on one side, which is 0.81 per nm².", "search": "The learned potential PET-MAD with D3 and another learned potential proposed poses from 240 starts and 48 further moves. DFT took a few steps in 10 trials, and went on to relax 4. The search was for the whole molecule, and didn't look for its reactions, whose products may lie much lower. Starts were put in contact, so a barrier may lie between the gas and a structure here.", "known_errors": "Against 25 measured energies of small molecules on bare MgO, TiO₂ and ZnO, r²SCAN+rVV10 passed our check. It missed them by 0.12 eV on average (20% of their mean), always binding too strongly, and changes between like cases by 0.08 eV (23%). The other methods' errors in the energies were 9% in rev-vdW-DF2, 17% in RPBE-D3, 24% in HSE06-D3 and 19% in ωB97M-V. None of those adsorbates had Ta, so this case counts as unchecked. In 76 adsorptions of molecules on silicon and, less often, its oxide and nitride, mostly weak ones, the mean differences from our values corrected to CCSD(T) were 8% (0.05 eV) for r²SCAN+rVV10, 10% for rev-vdW-DF2, 12% for ωB97M-V, 15% for RPBE-D3 and 17% for HSE06-D3. In 70 random cases, two searches that were at least as thorough as this one differed by over 0.05 eV in five (by up to 1.2 eV, or about 50%), and in a sixth only one of them found a minimum with the molecule whole. So a lower structure is missed in a few per cent or more. In 25 cases, 1.3 to 2 times the area moved the energy by 0.02 eV on average (1%), and 0.19 at most. In 27 cases on nine crystalline faces, a slab half as thick again moved it by 0.01 eV on average (1%) and 0.08 at most, but on rutile TiO₂(110) the thickness moved it by up to 0.3 eV (12%).", "notes": ["This is the stoichiometric face, whose singly bonded Cu have sunk sideways, 1.6 Å from their sites, and move easily. A face without them may be more stable, and wasn't tried.", "Relaxed again without the adsorbate, the slab ended 0.11 eV below its first form in r²SCAN+rVV10, and the energies count from that lower one. The search was then made again on the lowered slab, and its counts are of that second one."], "adsorption_energy_eV": {"r²SCAN+rVV10": -2.44, "rev-vdW-DF2": -1.8, "RPBE-D3": -2.61, "HSE06-D3": -2.74, "ωB97M-V": -2.66}, "agreement": "The 5 functionals agree on the sign. They span 0.94 eV, or 39% of r²SCAN+rVV10's value.", "log10_of_the_desorption_rate_per_s": {"about": "Only an estimate, which takes the binding energy for the barrier. Its prefactor of 1e16 per second is assumed, and could be off by two or three powers of ten. Each 0.1 eV of error in the energy is about another, and r²SCAN+rVV10 mostly binds too strongly, so the true rate is probably higher, and may lie outside the range. A reaction may come first.", "150 °C": {"r²SCAN+rVV10": -13, "range_over_the_functionals": [-17, -5]}, "300 °C": {"r²SCAN+rVV10": -5, "range_over_the_functionals": [-8, 0]}}, "in_r²SCAN+rVV10": {"geometry": {"about": "A bond here is a distance within 0.4 Å of the sum of two covalent radii, or 0.3 Å with H.", "binding": "Its Ta is bonded to 1 O of the surface; 1 of its N is bonded to 1 Cu of the surface; 1 of its H is bonded to 1 Cu of the surface; 1 of its C is bonded to 1 Cu of the surface.", "bonds_to_the_surface": {"adsorbate Ta (which had bonds to 5 N) to surface O (which had bonds to 3 Cu)": {"ang": [2.17], "bond_index_ICOBI": [0.44]}, "adsorbate N (which had bonds to 2 C and 1 Ta) to surface Cu (which had bonds to 1 O)": {"ang": [1.94], "bond_index_ICOBI": [0.42]}, "adsorbate H (which had bonds to 1 C) to surface Cu (which had bonds to 1 O)": {"ang": [1.81], "bond_index_ICOBI": [0.07]}, "adsorbate C (which had bonds to 3 H and 1 N) to surface Cu (which had bonds to 1 O)": {"ang": [2.36], "bond_index_ICOBI": [0.09]}}, "height_of_its_lowest_C_over_the_outermost_O_ang": 1.45, "its_most_changed_bonds_free_and_adsorbed_ang": {"Ta–N": [[2.027, 2.378], [1.985, 2.062], [2.042, 2.084], [2.042, 2.056]], "C–H": [[1.099, 1.147], [1.1, 1.129], [1.088, 1.101], [1.089, 1.101]], "C–N": [[1.444, 1.485], [1.448, 1.484], [1.453, 1.431], [1.453, 1.44]]}, "angles_free_and_adsorbed_deg": {"at its bonded N": [[111.0, 121.7, 127.1], [103.1, 103.7, 121.0]]}, "largest_move_in_the_slab_but_for_H_ang": {"Cu": 1.0}, "shortest_distance_to_its_periodic_images_ang": 4.32}, "parts_of_the_energy_eV": {"straining_the_slab": 0.9, "straining_the_adsorbate": 2.23, "between_its_periodic_images_without_the_slab": -0.03, "joining_the_two_in_those_shapes": -5.54}, "rVV10's_term_within_the_whole_eV": -1.2, "bader_charges_e": {"net_on_the_adsorbate's_atoms": 0.12, "at_its_closest_bonds_before_and_after": {"adsorbate Ta (which had bonds to 5 N)": [2.64, 2.73], "surface O (which had bonds to 3 Cu)": [-1.07, -1.2], "adsorbate N (which had bonds to 2 C and 1 Ta)": [-1.22, -1.15], "adsorbate H (which had bonds to 1 C)": [-0.02, -0.06]}}, "dipole_of_the_free_adsorbate_debye": 0.68, "shift_of_the_vacuum_level_on_adsorption_eV": -1.07, "other_relaxed_structures": [{"binding": "Its Ta is bonded to 1 O of the surface; 1 of its N is bonded to 1 Cu of the surface; 1 of its H is bonded to 1 Cu of the surface; 1 of its C is bonded to 1 Cu of the surface.", "closest_bonds": ["adsorbate Ta (which had bonds to 5 N) to surface O (which had bonds to 3 Cu), 2.16 Å", "adsorbate N (which had bonds to 2 C and 1 Ta) to surface Cu (which had bonds to 1 O), 1.94 Å"], "energy_from_the_same_zero_eV": -2.41}], "structure": {"about": "In Å, from the slab's nearest atom, with z along the outward normal.", "cell_ang": [[11.965, 0.0, 0.0], [-5.982, 10.362, 0.0], [0.0, 0.0, 33.0]], "adsorbate": ["Ta 2.65 -2.01 2.88", "C 3.71 -1.38 5.76", "N 3.02 -2.29 4.86", "C 2.49 -3.39 5.65", "H 4.52 -1.89 6.30", "H 4.13 -0.53 5.23", "H 3.01 -1.01 6.52", "H 1.83 -4.02 5.06", "H 1.93 -3.01 6.52", "H 3.31 -4.01 6.04", "C 4.76 0.15 2.10", "N 4.50 -1.05 2.85", "C 5.73 -1.41 3.53", "H 5.19 0.94 2.72", "H 3.87 0.54 1.61", "H 5.52 -0.05 1.29", "H 5.60 -2.26 4.19", "H 6.12 -0.57 4.12", "H 6.52 -1.66 2.80", "C 0.03 -3.84 2.55", "N 0.77 -2.79 3.20", "C -0.08 -2.25 4.26", "H -0.21 -4.67 3.23", "H 0.60 -4.26 1.71", "H -0.92 -3.47 2.15", "H -1.02 -1.87 3.85", "H 0.43 -1.45 4.80", "H -0.34 -3.04 4.98", "C 2.15 1.04 3.56", "N 1.69 -0.18 2.92", "C 0.41 0.07 2.33", "H 3.13 0.89 4.03", "H 1.45 1.36 4.34", "H 2.24 1.87 2.84", "H 0.49 0.87 1.51", "H -0.04 -0.86 1.94", "H -0.32 0.52 3.02", "C 2.77 -5.39 2.86", "N 3.31 -4.18 2.19", "C 4.76 -4.23 2.52", "H 1.71 -5.53 2.69", "H 3.29 -6.29 2.47", "H 2.96 -5.36 3.94", "H 5.20 -5.18 2.22", "H 5.30 -3.43 2.03", "H 4.89 -4.13 3.61"], "nearest_atoms_of_the_slab": ["Cu 0.00 0.00 0.00", "Cu 3.08 -4.49 0.30", "Cu 6.57 0.62 -0.26", "O 2.67 -1.75 0.73", "Cu 2.60 -0.12 -0.18", "O 6.17 -6.35 0.48", "Cu -0.49 -5.12 -0.18", "O 2.82 1.71 -0.43", "O -0.45 -3.27 -0.46", "O 6.01 -2.81 -0.41", "Cu 1.14 -2.39 -0.09", "Cu 6.14 -4.66 -0.21", "Cu 4.26 -2.22 -0.15", "Cu 1.46 2.89 -0.07", "Cu 4.31 2.72 0.00", "Cu -1.75 -2.02 -0.09", "O -0.25 -6.73 0.64", "Cu 7.50 -1.77 -0.03", "Cu 4.62 -7.09 -0.11", "O -3.00 -1.01 0.73", "O 5.58 0.45 -1.88", "Cu 1.30 -7.36 -0.02", "O 3.01 -7.93 -0.39", "O -0.19 0.54 -1.80", "Cu 8.97 0.66 0.09", "O 2.78 -4.76 -1.54"]}}, "orbital_levels_from_the_vacuum_eV": {"about": "A thin slab's edges differ from a thick crystal's, and may be those of either face. An empty level within 1.2 eV of the vacuum is left out.", "r²SCAN+rVV10": {"free_adsorbate": {"highest_filled": -4.47}, "clean_slab_on_the_mesh": {"highest_filled": -5.04, "lowest_empty": -4.18}, "with_the_adsorbate_on_the_mesh": {"highest_filled": -3.96, "lowest_empty": -3.05, "shares_of_those_on_the_adsorbate": [0.01, 0.01]}}, "HSE06": {"free_adsorbate": {"highest_filled": -5.08}, "clean_slab_on_the_mesh": {"highest_filled": -5.63, "lowest_empty": -3.61}, "with_the_adsorbate_on_the_mesh": {"highest_filled": -4.71, "lowest_empty": -2.62, "shares_of_those_on_the_adsorbate": [0.02, 0.02]}}}, "runs_below": "They are those on the slab with its adsorbate, and any that ran out of memory. The references' had like inputs, and are left out with their warnings. The first steps were stopped after six on purpose, which the DFT code can call a failure.", "run_times": ["run in the DFT code that needed more memory, 8 runs: 96 to 794 s each on 8 vCPUs (AMD EPYC, Intel Xeon).", "relaxations with a learned potential, and not DFT, 2 runs (142 atoms): 51 to 78 s each on one shared H100.", "search for poses with the learned potential PET-MAD-S 1.6.0 and D3, 2 runs (142 atoms): 3,039 to 3,473 s each on 16 vCPUs (AMD EPYC).", "r²SCAN+rVV10 first steps from several poses in the DFT code, 6 runs (142 atoms): 290 to 1,085 s each on 8 vCPUs (AMD EPYC, Intel Xeon).", "r²SCAN+rVV10 relaxation, 8 runs (142 atoms): 346 to 1,025 s each on 8 vCPUs (AMD EPYC, Intel Xeon).", "r²SCAN+rVV10 single point, 5 runs (142 atoms): 195 to 1,025 s each on 16 vCPUs (AMD EPYC, Intel Xeon).", "rev-vdW-DF2 and RPBE single points (142 atoms): 77 s on 8 vCPUs (AMD EPYC).", "HSE06 single point (142 atoms): 891 s on 8 vCPUs (AMD EPYC).", "ωB97M-V single point (142 atoms): 1,583 s on 16 vCPUs (AMD EPYC)."]}